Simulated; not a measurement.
{"formula": "TiTeSe4", "space_group": "C2/m", "property": "spin–orbit splittings at the band edges", "method": {"name": "r²SCAN with spin–orbit coupling", "program": "dft", "known_error": "In our tests on 11 semiconductors with no atom heavier than tellurium, r²SCAN's split-off energies were typically 5% under the measured ones (in Carrier and Wei, arXiv:cond-mat/0403409), while its gaps are usually too narrow, and its spin splittings have had only one test against measurement (Sakano et al., arXiv:1205.3005)."}, "notes": ["The bands, and so the gap, were made self-consistent with spin–orbit coupling, with no atom moved."], "caution": "The crystal's structure or ground state is in some doubt; see the notes after the results.", "values": {"r²SCAN_gap_without_the_coupling_eV": 0.09, "r²SCAN_gap_with_the_coupling_eV": 0.0}, "structure": {"cell": {"a": 13.741, "b": 3.735, "c": 6.673, "beta": 118.04}, "sites": [["Ti", "2a", 0, 0, 0], ["Te", "2d", 0, 0.5, 0.5], ["Se", "4i", 0.1296, 0, 0.8192], ["Se", "4i", 0.3775, 0, 0.7283]], "relaxed_in": "r²SCAN+rVV10", "starting_structure": "a calculated one from the Alexandria database"}, "ground_state": {"method": "r²SCAN+rVV10", "program": "dft", "energy_above_hull_meV_per_atom": 28, "magnetic_order": "none"}, "notes_on_the_results": {"notes": ["With the coupling any gap is under 0.05 eV in this functional, so there are no band edges to tell of.", "HSE06 with the coupling keeps a gap, of 0.32 eV.", "The remaining notes are on the crystal's structure and ground state.", "In r²SCAN+rVV10, a gap as narrow as this crystal's is often half the real one, or less.", "Spin–orbit coupling takes the ground state's density of states at the Fermi level from 0.00 to 0.05 per eV per atom."]}, "run_times": {"this_property": ["r²SCAN single point, 2 runs (6 atoms): 7 s (60 k-points) and 12 s (240 k-points) on 4 vCPUs (AMD EPYC).", "r²SCAN single point with band energies, 2 runs (6 atoms, 144 k-points): 9 s (bands at 18 k-points) and 19 s (bands at 214 k-points) on 4 vCPUs (AMD EPYC).", "r²SCAN+SOC single point with band energies (6 atoms, 96 k-points, with a search for the band edges over many further k-points): 9 s on 16 vCPUs (AMD EPYC).", "Together these used 5.5 vCPU-minutes."]}}